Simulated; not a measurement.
{"formula": "ZrTiPt6", "space_group": "P4/mmm", "property": "electric field gradients and quadrupole couplings", "method": {"name": "r²SCAN", "program": "dft", "known_error": "These runs use's own PAW data, which differ from the ground state's."}, "notes": ["The gradients are for atoms at rest. Vzz is the tensor's principal value of largest size. A coupling is the size of eQVzz/h, for the isotope's tabulated quadrupole moment Q (Stone, IAEA, INDC(NDS)-0833, 2021). A site's number counts its element's sites in the structure's order.", "Spin–orbit coupling is left out, which can move the gradients at and beside Pt. In our tests it moved some heavy elements' by next to nothing, and Bi's in Bi₂Se₃ by over half."], "caution": "Some of these results are doubtful; see the notes after them.", "values": {"sites": {"Zr": {"Vzz_1e21_V_per_m2": 0.34, "asymmetry": 0.0, "isotope": "91Zr", "quadrupole_coupling_size_MHz": 1.46, "highest_NQR_line_MHz": 0.438}, "Ti": {"Vzz_1e21_V_per_m2": -0.19, "asymmetry": 0.0, "isotope": "49Ti", "quadrupole_coupling_size_MHz": 1.14, "highest_NQR_line_MHz": 0.245}, "Pt1": {"Vzz_1e21_V_per_m2": -10.4, "asymmetry": 0.0, "Vzz_axis": "along c"}, "Pt2": {"Vzz_1e21_V_per_m2": -9.22, "asymmetry": 0.0, "Vzz_axis": "along c"}, "Pt3": {"Vzz_1e21_V_per_m2": -9.54, "asymmetry": 0.01, "Vzz_axis": "at right angles to c"}}}, "structure": {"cell": {"a": 3.975, "c": 7.936}, "sites": [["Zr", "1a", 0, 0, 0], ["Ti", "1b", 0, 0, 0.5], ["Pt", "1c", 0.5, 0.5, 0], ["Pt", "1d", 0.5, 0.5, 0.5], ["Pt", "4i", 0, 0.5, 0.2572]], "relaxed_in": "r²SCAN", "starting_structure": "a calculated one from the Alexandria database"}, "ground_state": {"method": "r²SCAN", "program": "dft", "energy_above_hull_meV_per_atom": 14, "magnetic_order": "none"}, "notes_on_the_results": {"notes": ["By Löwdin's projections in the DFT code, Pt1's d orbitals hold 8.98 electrons, and dxy + dx²−y² − (dxz + dyz)/2 − dz² is −0.01, with z along the axis of Vzz; Pt2's d orbitals hold 8.98 electrons, and dxy + dx²−y² − (dxz + dyz)/2 − dz² is −0.02, with z along the axis of Vzz; Pt3's d orbitals hold 8.98 electrons, and dxy + dx²−y² − (dxz + dyz)/2 − dz² is −0.02, with z along the axis of Vzz. These counts move charge from anions to cations, so they compare only between sites with like neighbours, and to about 0.03 electron. A positive imbalance makes Vzz more positive, but uneven p orbitals, which aren't counted, often outweigh it.", "The gradient at Pt1, Pt2 and Pt3 is what is left of large parts that cancel.", "At Zr and Ti, a coarser mesh of k-points may change the gradient by up to a quarter, or by 0.04 × 10²¹ V/m² where it is small.", "We haven't compared a gradient at Pt1, Pt2 and Pt3 with measurement, so the known error doesn't cover it."]}, "run_times": {"this_property": ["r²SCAN single point with electric field gradients (8 atoms, 3,150 k-points): 31 s on 4 vCPUs (Intel Xeon).", "r²SCAN single point with electric field gradients on a coarser k-mesh as a check (8 atoms, 1,440 k-points): 22 s on 4 vCPUs (Intel Xeon).", "r²SCAN single point (8 atoms, 810 k-points): 31 s on 4 vCPUs (AMD EPYC).", "Together these used 5.6 vCPU-minutes."]}}